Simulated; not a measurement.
{"formula": "CsZnBe2F8", "space_group": "R-3", "property": "band gap", "method": {"name": "HSE06, without phonons or spin–orbit coupling", "program": "dft", "known_error": "We have no test on such magnets, and in our tests on 44 magnetic insulators of 3d metals HSE06 missed the measured gap by 0.7 eV on average."}, "notes": ["The least direct gap is taken within one spin.", "HSE06's band edges were sought on its k-mesh, at points where the ground state's bands lie at or near their edges, and where its own levels pointed to a narrower gap. So a place that symmetry doesn't fix is usually taken from those bands, and is only rough.", "Coordinates of k are in the reciprocal axes of the conventional cell.", "The remaining notes are on the crystal's structure and ground state.", "r²SCAN can choose the wrong magnetic order, or give one to a crystal that really has none."], "caution": "The crystal's structure or ground state is in some doubt; see the notes after the results.", "structure": {"cell": {"a": 4.951, "c": 24.377}, "sites": [["Cs", "3a", 0, 0, 0], ["Zn", "3b", 0, 0, 0.5], ["Be", "6c", 0, 0, 0.2324], ["F", "6c", 0, 0, 0.2946], ["F", "18f", 0.0125, 0.3914, 0.8801]], "relaxed_in": "r²SCAN", "starting_structure": "a calculated one from the Alexandria database"}, "values": {"band_gap_eV": 0.56, "gap_type": "indirect, but nearly direct", "valence_top_at": "near k = (0.35, −0.1, 0.49)", "conduction_bottom_at": "near k = (0.27, 0.2, 0.44)", "least_direct_gap_eV": 0.57, "least_direct_gap_at": "near k = (0.35, −0.1, 0.49)", "sizes_of_the_largest_moments_within_atomic_spheres_μB": {"Zn": 0.24, "F": 0.16}}, "ground_state": {"method": "r²SCAN", "program": "dft", "energy_above_hull_meV_per_atom": 60, "band_gap_eV": 0.08, "magnetic_order": "ferromagnetic", "kind_of_order_is_decided_in_this_method": false}, "notes_on_the_results": {"notes": ["Both edges belong to the minority spin.", "The remaining notes are on the crystal's structure and ground state.", "The magnetic order is undecided, since the lowest states are too close to rank with confidence.", "A distortion to a lower symmetry strains the crystal by up to 1.8% and shifts atoms by up to 0.07 Å, which is averaged out in the structure that is given."]}, "run_times": {"this_property": ["HSE06 single point with band energies, 3 runs (12 atoms, 60 k-points, spin-polarised): from 26 s (bands at 13 k-points) to 63 s (bands at 15 k-points) on 16 vCPUs, summing to 2.2 min."]}}